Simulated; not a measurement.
{"formula": "C8H18N4O5", "space_group": "C2", "property": "relaxed structure and formation energy", "method": {"name": "r²SCAN+rVV10", "program": "dft", "known_error": "On molecular and organic crystals with hydrogen in our tests, none with a Hubbard U, it put 14 formation energies 0.1 eV per atom below their measured enthalpies, and made volumes 5% too small, on average. Its competing phases and elements may have used any of our builds. Put on one zero, their energies agreed within 0.13 meV per atom in nine of ten, but about one magnetic run in fifty ended in another state."}, "notes": ["The hull is built from a list of measured and predicted phases of these elements, in the same method. Most of those were relaxed by a learned potential and then loosely by DFT, which in a few left the potential's cell as it was.", "The formation energy leaves out zero-point energy, which matters with so much hydrogen, and in our tests those of compounds rich in N–H bonds lay 0.06 to 0.19 eV per atom below their measured enthalpies.", "The cohesive energy is relative to free atoms, and not to free molecules.", "An organic compound can lie far above the hull and still keep, since its bonds change only over high barriers.", "The groups are judged by their atoms' distances, and leave out bonds to metals.", "A label such as C1 counts that element's sites, in the structure's order.", "The formation energy is relative to graphite, H₂ molecules, O₂ molecules and N₂ molecules.", "Our list of phases has no other structure of this formula, so none was compared.", "In a crystal of molecules, the gap in r²SCAN+rVV10 was typically 35 to 45% narrower than by G₀W₀ in our tests."], "structure": {"cell": {"a": 10.275, "b": 4.696, "c": 11.491, "beta": 90.78}, "sites": [["C", "4c", 0.0256, 0, 0.6626], ["C", "4c", 0.0328, 0.1444, 0.7804], ["C", "4c", 0.0995, 0.06, 0.1718], ["C", "4c", 0.1492, 0.8945, 0.6082], ["H", "4c", 0.0264, 0.1487, 0.3957], ["H", "4c", 0.0419, 0.3747, 0.7733], ["H", "4c", 0.0617, 0.4945, 0.0385], ["H", "4c", 0.1318, 0.105, 0.9433], ["H", "4c", 0.1267, 0.7897, 0.5256], ["H", "4c", 0.1447, 0.8231, 0.8622], ["H", "4c", 0.2, 0.7416, 0.6644], ["H", "4c", 0.2148, 0.0725, 0.5919], ["H", "4c", 0.2286, 0.1216, 0.8254], ["O", "2a", 0, 0.6238, 0], ["O", "4c", 0.0597, 0.7597, 0.3177], ["O", "4c", 0.1534, 0.1855, 0.0872], ["N", "4c", 0.1401, 0.04, 0.8567], ["N", "4c", 0.1498, 0.8463, 0.23]], "relaxed_in": "r²SCAN+rVV10", "before_relaxation": {"source": "a measured one from the Crystallography Open Database", "space_group": "C2", "cell": {"a": 10.301, "b": 4.887, "c": 11.51, "beta": 91.1}, "sites": [["C", "4c", 0.0303, 0, 0.6645], ["C", "4c", 0.0366, 0.1484, 0.7803], ["C", "4c", 0.096, 0.0698, 0.1723], ["C", "4c", 0.1546, 0.895, 0.6123], ["H", "4c", 0.0161, 0.1186, 0.3919], ["H", "4c", 0.0436, 0.3346, 0.7698], ["H", "4c", 0.05, 0.5296, 0.0415], ["H", "4c", 0.1316, 0.1066, 0.9357], ["H", "4c", 0.1362, 0.8116, 0.5393], ["H", "4c", 0.1505, 0.8626, 0.864], ["H", "4c", 0.197, 0.7686, 0.6651], ["H", "4c", 0.215, 0.0496, 0.5995], ["H", "4c", 0.2244, 0.1136, 0.8303], ["O", "2a", 0, 0.6369, 0], ["O", "4c", 0.0533, 0.7681, 0.313], ["O", "4c", 0.15, 0.1993, 0.0899], ["N", "4c", 0.1431, 0.0536, 0.8597], ["N", "4c", 0.1457, 0.8605, 0.2271]]}}, "values": {"formation_energy_eV_per_atom": -0.347, "energy_above_hull_meV_per_atom": 245, "cohesive_energy_eV_per_atom": 4.27, "band_gap_eV": 4.05, "gap_is_direct": false, "least_direct_gap_eV": 4.18, "density_g_per_cm3": 1.5, "volume_Å3_per_atom": 7.92, "magnetic_order": "none", "covalent_groups_of_non_metals_per_formula_unit": {"C4H8N2O2": 2, "H2O": 1}, "dimensions_of_bonding": 0, "is_polar": true, "nearest_neighbours_Å": {"H–O": 0.98, "H–N": 1.02, "C–H": 1.09, "C–O": 1.27, "C–N": 1.31, "O–N": 1.44}, "neighbours": {"C1": "1 H at 1.10 Å, 1 O at 1.45 Å and 2 C at 1.51 and 1.52 Å", "C2": "1 H at 1.09 Å, 1 N at 1.48 Å and 2 C at 1.52 and 1.53 Å", "C3": "1 O at 1.27 Å, 1 N at 1.31 Å (O–C–N 125°) and 1 C at 1.53 Å", "C4": "3 H at 1.09 Å and 1 C at 1.51 Å", "H1, H2, H5, H7 and H8": "1 C at 1.09 to 1.10 Å", "H3": "1 O at 0.98 Å, facing 1 O at 1.81 Å (O–H···O 165°)", "H4": "1 N at 1.04 Å, facing 1 O at 1.71 Å (N–H···O 167°)", "H6": "1 N at 1.02 Å, facing 1 O at 2.24 Å (N–H···O 110°)", "H9": "1 N at 1.05 Å, facing 1 N at 1.76 Å (N–H···N 164°)", "O1": "2 H at 0.98 Å (103° apart)", "O2": "1 N at 1.44 Å and 1 C at 1.45 Å (N–O–C 107°)", "O3": "1 C at 1.27 Å", "N1": "3 H (1 at 1.02, 1 at 1.04 and 1 at 1.05 Å) and 1 C at 1.48 Å", "N2": "1 C at 1.31 Å and 1 O at 1.44 Å (C–N–O 109°)"}, "lowest_mixture_of_other_formulas": [{"formula": "NH3·H2O", "space_group": "Pbca", "share_of_atoms": 0.4, "formation_energy_eV_per_atom": -0.675}, {"formula": "(NH4)2CO3·H2O", "space_group": "Pnma", "share_of_atoms": 0.243, "formation_energy_eV_per_atom": -0.855, "structure_is_from": "OQMD"}, {"formula": "C", "share_of_atoms": 0.2}, {"formula": "NH4CH2O2N", "space_group": "Ibam", "share_of_atoms": 0.157, "formation_energy_eV_per_atom": -0.731, "structure_is_from": "the Materials Project"}], "energy_above_that_mixture_meV_per_atom": 245}, "measured": ["Measured at 122 K: a = 10.301 Å, b = 4.887 Å, c = 11.510 Å and β = 91.10° (Anthoni et al., Acta Crystallographica C, 1998; COD 2006982). The relaxed volume is 4.3% smaller. In the measured cell, the relaxed fractional coordinates put every atom but H within 0.09 Å of its measured place, and every H within 0.25 Å. A measured place of H is often rough, above all where it was found with X-rays, which hardly see H and put it too near the atom that it is bonded to.", "Measured: volume 8.28 Å³/atom (122 K, diffraction)."], "notes_on_the_results": {"notes": ["DFT reaches this structure both by itself and after a learned potential has taken the relaxation's first steps. No distortion of lower symmetry was looked for, except any that an order of spins or orbitals brings, so the crystal may be unstable against one.", "The strongest bonds, judged by their lengths, form separate C₄H₈O₂N₂ and H₂O groups, and the shortest contact between those is H–O at 1.71 Å. That joins two of one kind of part, and not parts of different kinds. Between atoms other than H it is O–N at 2.74 Å.", "The relaxed crystal is itself among the listed phases, and the Materials Project or the COD lists a sample in its space group.", "No moments survive from a start with parallel spins.", "The band gap is indirect, from the zone-boundary point k = (0.5, 0.5, −0.5) to the zone-boundary point k = (0, 0, 0.5). The least direct gap lies at the zone-boundary point k = (0, 0, 0.5). Here k is in the reciprocal axes of the conventional cell."]}, "run_times": {"relaxation_and_ground_state": ["The learned potential PET-MAD, first guess at the structure, which DFT may not use (35 atoms): 26 s on 4 vCPUs (AMD EPYC).", "r²SCAN+rVV10 single point, 2 runs (35 atoms, 30 k-points, spin-polarised): 9 s each on 16 vCPUs (AMD EPYC).", "r²SCAN+rVV10 relaxation, 4 runs (35 atoms): from 7 s (24 k-points, 3 steps) to 19 s (30 k-points, 12 steps) on 16 vCPUs (AMD EPYC), summing to 52 s.", "r²SCAN+rVV10 single point with band energies, 2 runs (35 atoms, 30 k-points): 7 s (bands at 12 k-points) and 11 s (bands at 61 k-points) on 16 vCPUs (AMD EPYC).", "Together these used 25 vCPU-minutes."]}}